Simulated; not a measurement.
{"formula": "CdV2O6", "space_group": "C2/m", "property": "Seebeck coefficient against doping and temperature", "of": {"carriers": "electrons"}, "method": {"name": "Boltzmann equation at a constant relaxation time, on HSE06's bands with spin–orbit coupling, as our own script fitted them to its levels and r²SCAN's", "program": "The DFT code and BoltzTraP2 26.3.1", "known_error": "In our only tests with gaps over 1 eV in r²SCAN, on three oxides and TiCoSb, whose gaps reach 2.2 eV, it fell short of all 14 measured coefficients, typically by a third."}, "notes": ["BoltzTraP2 interpolated the bands from 378 k-points that symmetry leaves distinct, and misses further points near the edges by about 1 meV.", "Each mass is that of one parabolic band with as many electrons and the same conductivity or Seebeck coefficient.", "The values without an axis are for grains of all orientations side by side. In so low a symmetry the axes are the conductivity's principal ones, which are found anew at each doping and temperature.", "While one sign of carrier conducts, the coefficient depends on how the relaxation time changes with energy, and not on its length. The second set of values has scattering in proportion to the density of states, which in doped crystals missed measurements by more, nearly always falling short, and sometimes had the wrong sign.", "Doping only moves the Fermi level in the static crystal's bands, which is crude at 10²¹ per cm³. Phonon drag and polarons are left out, and whether the crystal can be so doped or so heated isn't calculated.", "The remaining notes are on the crystal's structure and ground state.", "In our tests on thirteen oxides of pentavalent V, the gap in r²SCAN was from 13% narrower than the measured one to 30% wider, and more often wider."], "caution": "Some of these results are doubtful; see the notes after them.", "structure": {"cell": {"a": 9.403, "b": 3.538, "c": 6.979, "beta": 112.48}, "sites": [["Cd", "2a", 0, 0, 0], ["V", "4i", 0.1863, 0, 0.6398], ["O", "4i", 0.0298, 0, 0.6976], ["O", "4i", 0.3051, 0, 0.4361], ["O", "4i", 0.3338, 0, 0.8706]], "relaxed_in": "r²SCAN", "starting_structure": "a measured one from the Crystallography Open Database"}, "values": {"net_doping_per_cm3": [1e+18, 1e+19, 1e+20, 1e+21], "seebeck_coefficient_microvolt_per_K": {"300 K": [-722, -524, -328, -149], "600 K": [-811, -613, -415, -222], "900 K": [-853, -654, -456, -260]}, "seebeck_coefficient_with_scattering_by_density_of_states_microvolt_per_K": {"300 K": [-651, -453, -258, -87], "600 K": [-752, -554, -356, -169], "900 K": [-811, -612, -414, -222]}, "seebeck_coefficient_by_axis_microvolt_per_K": {"best conducting": {"300 K": [-724, -526, -330, -150], "600 K": [-812, -614, -416, -223], "900 K": [-853, -655, -456, -260]}, "second": {"300 K": [-728, -530, -334, -155], "600 K": [-816, -618, -420, -226], "900 K": [-856, -658, -459, -263]}, "third": {"300 K": [-697, -499, -303, -123], "600 K": [-787, -589, -391, -200], "900 K": [-836, -638, -440, -246]}}, "conductivity_over_relaxation_time_1e18_per_ohm_m_s": {"300 K": [0.013, 0.13, 1.3, 11], "600 K": [0.009, 0.09, 0.89, 8.3], "900 K": [0.007, 0.07, 0.7, 6.6]}, "conductivity_over_relaxation_time_by_axis_1e18_per_ohm_m_s": {"best conducting": {"300 K": [0.022, 0.22, 2.2, 20], "600 K": [0.016, 0.16, 1.6, 15], "900 K": [0.012, 0.12, 1.2, 12]}, "second": {"300 K": [0.012, 0.12, 1.2, 11], "600 K": [0.0088, 0.087, 0.87, 8.2], "900 K": [0.0069, 0.069, 0.69, 6.6]}, "third": {"300 K": [0.0041, 0.04, 0.39, 3.1], "600 K": [0.0023, 0.023, 0.23, 2.0], "900 K": [0.0016, 0.016, 0.16, 1.5]}}, "fermi_level_above_the_conduction_band_bottom_eV": {"300 K": [-0.15, -0.09, -0.03, 0.04], "600 K": [-0.37, -0.25, -0.13, 0.0], "900 K": [-0.61, -0.44, -0.25, -0.07]}, "conductivity_mass_in_electron_masses": {"300 K": [2.2, 2.2, 2.2, 2.5], "600 K": [3.1, 3.1, 3.2, 3.4], "900 K": [4.0, 4.0, 4.1, 4.3]}, "seebeck_mass_in_electron_masses": {"300 K": [5.9, 5.9, 5.9, 6.0], "600 K": [5.9, 5.9, 5.9, 5.8], "900 K": [5.4, 5.4, 5.4, 5.3]}, "highest_power_factor_over_relaxation_time_1e10_W_per_m_K2_s": {"300 K": 25, "600 K": 41, "900 K": 45}, "doping_at_that_power_factor_per_cm3": {"300 K": 9e+20, "600 K": 1e+21, "900 K": 1e+21}, "seebeck_coefficient_at_that_power_factor_microvolt_per_K": {"300 K": -157, "600 K": -222, "900 K": -260}, "gap_of_these_bands_eV": 3.68}, "ground_state": {"method": "r²SCAN", "program": "dft", "energy_above_hull_meV_per_atom": 0, "magnetic_order": "none"}, "notes_on_the_results": {"notes": ["The bands are r²SCAN's, corrected by a fit to HSE06's own levels at 61 k-points. Near the edges the fit misses a point that is left out of it by about 3 meV, on average.", "The bands have a gap of 3.68 eV, against a gap of 2.57 eV in r²SCAN with spin–orbit coupling.", "Within 0.3 eV of their bottom, the conduction bands have minima at a point near k = (0.52, 0.35, −0.55) (4 valleys) and at the zone-boundary point k = (0, 0, 0.5) (one valley, 0.11 eV higher). Here k is in the reciprocal axes of the conventional cell. Valleys with a barrier of under 15 meV between them count as one.", "The highest power factor is sought among the dopings of 10¹⁷ to 10²¹ per cm³ that give the coefficient the carriers' own sign, and leave the Fermi level within 0.5 eV of the gap. At 600 and 900 K it is still rising at one of those limits."]}, "run_times": {"this_property": ["r²SCAN+SOC single point with band energies, 4 runs (9 atoms, 100 k-points): from 9 s (bands at 13 k-points) to 17 s (bands at 128 k-points) on 16 vCPUs (AMD EPYC), summing to 56 s.", "Gaussian-process model of a hybrid's correction to the bands, 3 runs: 2 s each on 4 vCPUs (AMD EPYC), summing to 6 s.", "HSE06+SOC single point with band energies, 2 runs (9 atoms, 36 k-points, light settings): 37 s (bands at 20 k-points) and 38 s (bands at 28 k-points) on 16 vCPUs (AMD EPYC).", "BoltzTraP2, band interpolation and Boltzmann transport (9 atoms, 11 bands, 378 irreducible k-points): 8 s on 4 vCPUs (AMD EPYC).", "BoltzTraP2, band interpolation and search for valleys (9 atoms, 11 bands, 378 irreducible k-points): 3 s on 4 vCPUs (AMD EPYC).", "Together these used 36 vCPU-minutes."]}}